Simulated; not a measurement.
{"material": "amorphous Zr₃₇Y₃₃La₃₀ oxide", "family": "amorphous high-κ oxides", "design": {"base": "Zr", "second": "Y", "second_percent": 33, "third": "La", "third_percent": 30, "fourth": null, "fourth_percent": 0, "nitrogen": 0}, "nominal_atomic_percent": {"La": 11.17, "O": 62.76, "Y": 12.29, "Zr": 13.78}, "method": "One cell of this glass, which learned potentials quenched from the melt and DFT then relaxed. One cell's values scatter about the glass's. Springs kept the hot anions from pairing. So fast a quench leaves more disorder than a real glass has, and the composition may really crystallise or unmix. VASP then calculated the cells in r²SCAN+rVV10 at one k-point, without spin. A cell counts as relaxed if no force is over 0.15 eV/Å. A learned potential proposes how the ions follow a strain or a field, and directions in which it slides are pinned. That can leave one cell's modulus a fifth too high. The moduli are Voigt's averages, an upper bound. Neighbours are counted within 1.32 times the cation's usual distance to its three nearest anions, and their means are over the cations. The mean bond length averages each kind of bond's median. The formation energy is from the elements' crystals and molecules, whose runs had their own cutoff and k-meshes, with no correction. The electrons' responses are plain r²SCAN's. The spectrum is of independent electrons on a finer mesh, with the empty bands raised by HSE06's shift. Tauc's line is fitted where α is 30,000 to 200,000 per cm, and no gap is given where it ends well below the cells' lowest transitions. The index is at 633 nm, from ε∞ in a finite field, with that spectrum's dispersion.", "check_against_measurements": {"summary": "Against measurements on dense films and bulk glasses of oxides and oxynitrides, this method's mean error, and its root-mean-square error in a change, were: density 1% low and 5% (45 cases); Young's modulus 18% low and 21% (29 cases); index 1% high and 3% (34 cases); dielectric constant κ 3% low and 37% (76 cases); Tauc gap 13% low and 23% (31 cases, and 1 with no value). Over amorphous materials of all sorts, they were 1% high and 2% for 50 bond lengths, and 1% high and 13% for 53 coordination numbers. No formation energy or thermal conductivity was compared.", "properties": {"density": {"bar": "met", "least_change_taken_as_resolved": "12%"}, "Young's modulus": {"bar": "missed, with an error in a change of 21% (23% among films), against a bar of 11% and 64% for predicting no change", "least_change_taken_as_resolved": "26%"}, "refractive index": {"bar": "missed, with an error in a change of 4.1% among films, against a bar of 3.5% and 19% for predicting no change", "least_change_taken_as_resolved": "7%"}, "dielectric constant κ": {"bar": "missed, with an error in a change of 37% (45% among films), against a bar of 15% and 90% for predicting no change", "least_change_taken_as_resolved": "57%"}, "Tauc gap": {"bar": "missed, with an error in a change of 23%, against a bar of 9% and 39% for predicting no change", "least_change_taken_as_resolved": "26%"}, "mean bond length": {"bar": "missed, with an error in a change of 2.7% among films, against a bar of 2% and 22% for predicting no change", "least_change_taken_as_resolved": "4%"}, "mean coordination number": {"bar": "missed, with an error in a change of 13% (15% among films), against a bar of 10% and 69% for predicting no change", "least_change_taken_as_resolved": "17%"}}}, "known_limit": "In the comparison with measurements, five of nine films with much La or Zr had a calculated κ of 1.6 to 1.8 times the measured one, though two of LaLuO₃ had a third too little. So a rise in κ that comes from adding either may not be real.", "atoms_in_the_cell": {"La": 11, "O": 64, "Y": 13, "Zr": 14}, "density_g_per_cm3": 5.582, "youngs_modulus_gpa": 113.711, "mean_coordination": 6.395, "mean_bond_length_angstrom": 2.297, "formation_energy_ev_per_atom": -3.742, "static_dielectric_constant": 21.385, "refractive_index": 2.076, "tauc_gap_ev": 5.277, "bulk_modulus_gpa": 99.749, "shear_modulus_gpa": 43.401, "electronic_dielectric_constant": 4.177, "hse06_gap_between_levels_at_gamma_ev": 5.18, "failures": [], "structure_from_the_learned_potential": {"cubic_cell_side_angstrom": 11.429, "positions_angstrom": {"La": [[3.61, 7.875, 4.715], [4.43, 0.105, 4.5], [2.853, 3.879, 10.77], [10.075, 7.679, 6.673], [4.772, 9.065, 1.533], [1.143, 5.592, 5.031], [6.97, 10.503, 10.496], [1.414, 9.7, 7.182], [5.329, 1.44, 1.156], [9.663, 3.967, 6.958], [0.65, 9.87, 3.593]], "O": [[6.418, 7.656, 8.415], [0.199, 8.13, 8.817], [10.734, 4.145, 4.512], [2.519, 10.092, 5.001], [1.864, 7.371, 6.419], [1.914, 8.104, 2.756], [2.055, 3.82, 6.299], [5.775, 4.279, 2.839], [11.426, 5.595, 7.327], [9.331, 0.557, 2.734], [10.964, 9.844, 5.656], [9.492, 6.25, 10.807], [2.882, 1.817, 0.641], [3.071, 5.282, 8.799], [5.101, 7.125, 2.766], [9.277, 11.205, 10.646], [7.909, 7.921, 5.986], [5.21, 10.415, 8.306], [2.098, 2.234, 9.191], [5.291, 3.923, 0.403], [4.655, 2.918, 9.214], [2.422, 10.877, 8.985], [3.02, 7.896, 8.949], [8.272, 3.759, 0.151], [6.29, 1.225, 3.496], [8.455, 9.061, 2.84], [0.341, 1.626, 4.36], [5.755, 5.191, 8.391], [10.66, 5.883, 1.838], [5.779, 9.633, 3.833], [7.955, 6.368, 2.384], [10.333, 1.856, 7.826], [1.099, 0.676, 6.965], [2.715, 9.251, 0.097], [8.143, 0.039, 8.062], [11.152, 8.731, 0.328], [2.395, 4.281, 1.761], [3.741, 11.104, 2.148], [8.59, 5.996, 7.925], [10.605, 6.954, 4.492], [10.921, 10.702, 8.397], [8.507, 3.726, 2.894], [8.861, 2.168, 5.303], [5.816, 4.281, 6.005], [8.91, 8.787, 8.514], [6.728, 5.989, 10.909], [5.343, 8.657, 10.729], [7.925, 10.734, 5.337], [8.134, 3.21, 8.503], [8.439, 8.678, 10.95], [6.604, 10.831, 1.353], [10.991, 2.754, 1.746], [4.375, 11.344, 10.84], [0.929, 5.608, 10.504], [0.603, 11.391, 10.778], [3.596, 6.372, 0.453], [3.063, 1.898, 4.023], [5.491, 7.187, 5.688], [6.99, 1.476, 10.438], [3.222, 5.662, 4.064], [10.57, 2.237, 10.375], [0.945, 0.146, 1.938], [8.144, 5.306, 5.21], [3.859, 1.633, 6.591]], "Y": [[6.983, 7.71, 3.978], [10.521, 0.794, 0.729], [1.516, 7.371, 0.697], [6.556, 3.717, 9.887], [6.899, 3.283, 4.459], [4.02, 0.978, 8.681], [4.793, 6.601, 9.806], [1.679, 2.322, 2.437], [9.744, 0.179, 6.425], [7.095, 9.57, 7.219], [10.458, 4.441, 0.086], [9.397, 7.727, 1.196], [4.127, 3.954, 7.313]], "Zr": [[0.533, 1.07, 8.996], [2.369, 11.263, 0.456], [9.992, 2.342, 3.609], [8.08, 7.053, 9.634], [7.101, 4.814, 1.289], [6.747, 6.065, 6.786], [10.356, 9.484, 9.92], [8.788, 1.508, 9.318], [3.838, 9.54, 9.662], [1.942, 1.966, 5.738], [4.062, 5.34, 2.289], [7.642, 10.866, 3.313], [9.536, 5.511, 3.582], [1.369, 6.42, 8.593]]}}, "structure_relaxed_by_dft": {"cubic_cell_side_angstrom": 11.404, "positions_angstrom": {"La": [[3.617, 7.866, 4.704], [4.433, 0.128, 4.5], [2.839, 3.879, 10.735], [10.056, 7.657, 6.652], [4.712, 9.042, 1.54], [1.16, 5.587, 4.989], [6.951, 10.466, 10.463], [1.416, 9.687, 7.178], [5.307, 1.444, 1.14], [9.657, 3.958, 6.922], [0.656, 9.857, 3.584]], "O": [[6.417, 7.641, 8.424], [0.184, 8.112, 8.82], [10.729, 4.123, 4.499], [2.544, 10.082, 5.018], [1.843, 7.358, 6.404], [1.93, 8.071, 2.778], [2.05, 3.813, 6.271], [5.78, 4.243, 2.821], [11.401, 5.583, 7.301], [9.323, 0.53, 2.736], [10.943, 9.823, 5.641], [9.44, 6.202, 10.831], [2.85, 1.818, 0.613], [3.075, 5.291, 8.771], [5.125, 7.085, 2.753], [9.231, 11.198, 10.616], [7.896, 7.896, 5.972], [5.183, 10.382, 8.291], [2.088, 2.239, 9.166], [5.234, 3.955, 0.391], [4.638, 2.929, 9.188], [2.404, 10.877, 9.016], [2.993, 7.892, 8.915], [8.237, 3.708, 0.164], [6.285, 1.222, 3.46], [8.423, 9.038, 2.821], [0.352, 1.6, 4.35], [5.747, 5.186, 8.374], [10.705, 5.888, 1.835], [5.737, 9.6, 3.841], [7.964, 6.349, 2.381], [10.305, 1.851, 7.802], [1.11, 0.676, 6.963], [2.691, 9.221, 0.098], [8.096, 0.048, 8.038], [11.145, 8.729, 0.379], [2.358, 4.296, 1.763], [3.691, 11.086, 2.148], [8.589, 5.989, 7.913], [10.578, 6.948, 4.456], [10.887, 10.687, 8.359], [8.506, 3.708, 2.886], [8.842, 2.157, 5.291], [5.823, 4.279, 5.991], [8.886, 8.796, 8.486], [6.72, 5.977, 10.887], [5.324, 8.632, 10.716], [7.883, 10.708, 5.314], [8.109, 3.209, 8.473], [8.473, 8.663, 10.919], [6.575, 10.795, 1.35], [10.961, 2.744, 1.742], [4.362, 11.313, 10.83], [0.921, 5.578, 10.475], [0.539, 11.302, 10.744], [3.579, 6.378, 0.46], [3.072, 1.921, 3.999], [5.488, 7.208, 5.714], [6.935, 1.472, 10.392], [3.25, 5.64, 4.062], [10.546, 2.23, 10.353], [0.924, 0.148, 1.913], [8.147, 5.295, 5.19], [3.873, 1.624, 6.574]], "Y": [[6.98, 7.698, 3.968], [10.469, 0.785, 0.733], [1.477, 7.299, 0.738], [6.54, 3.712, 9.859], [6.898, 3.268, 4.453], [4.03, 0.98, 8.677], [4.792, 6.588, 9.805], [1.675, 2.322, 2.427], [9.706, 0.17, 6.41], [7.065, 9.537, 7.193], [10.456, 4.412, 0.09], [9.388, 7.715, 1.21], [4.121, 3.961, 7.286]], "Zr": [[0.527, 1.066, 8.981], [2.339, 11.231, 0.429], [9.979, 2.322, 3.605], [8.085, 7.053, 9.61], [7.091, 4.813, 1.278], [6.751, 6.053, 6.774], [10.366, 9.483, 9.918], [8.758, 1.508, 9.291], [3.819, 9.514, 9.65], [1.956, 1.953, 5.725], [4.069, 5.318, 2.27], [7.614, 10.849, 3.285], [9.54, 5.491, 3.557], [1.369, 6.41, 8.559]]}}, "run_times": ["melt and quench on the learned potential PET-MAD-S 1.6 (with VASP's single points, to correct its pressure), 6 runs (102 atoms): 6,459 to 11,105 s each on 4 vCPUs (AMD EPYC).", "r²SCAN+rVV10 relaxation in VASP, 6 runs (102 atoms): 510 to 1,519 s each on 16 vCPUs (AMD EPYC, Intel Xeon).", "r²SCAN response to a field in VASP, 4 runs (102 atoms): 1,687 to 3,052 s each on 16 vCPUs (AMD EPYC, Intel Xeon).", "r²SCAN+rVV10 force constants in VASP, 4 runs (102 atoms): 654 to 1,166 s each on 16 vCPUs (AMD EPYC, Intel Xeon).", "r²SCAN+rVV10 elastic constants in VASP, 6 runs (102 atoms): 1,091 to 1,703 s each on 16 vCPUs (AMD EPYC, Intel Xeon).", "HSE06 levels in VASP, 4 runs (102 atoms): 421 to 681 s each on 16 vCPUs (AMD EPYC, Intel Xeon).", "r²SCAN optical spectrum in VASP, 4 runs (102 atoms): 972 to 1,238 s each on 16 vCPUs (AMD EPYC)."]}